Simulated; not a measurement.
{"formula": "K3Bi3TiS8", "space_group": "R-3m", "property": "relaxed structure and formation energy", "method": {"name": "r²SCAN+rVV10", "program": "dft"}, "notes": ["A learned potential took the relaxation's first steps, and DFT finished it. No distortion of lower symmetry was looked for, except any that an order of spins or orbitals brings, so the crystal may be unstable against one.", "The values with spin–orbit coupling rest on a further run, with no atom moved. All the others leave it out. In our tests on four compounds of Pb, formation energies lay 0.12 eV per atom below measured enthalpies on average without the coupling, and 0.03 below with it.", "The hull is built from a list of measured and predicted phases of these elements, in the same method. Most of those were relaxed by a learned potential and then loosely by DFT, which in a few left the potential's cell as it was.", "In our tests the cohesive energies of 22 transition metals missed by 0.4 eV per atom on average, and a compound carries its elements' errors in proportion.", "Without spin–orbit coupling, which lowers free atoms of Tl, Pb, Bi and Po, the cohesive energy is too high.", "A label such as S1 counts that element's sites, in the structure's order.", "Our list of phases has no other structure of this formula, so none was compared.", "With spin–orbit coupling a gap in r²SCAN+rVV10 is usually too narrow, so it needn't be nearer the real one than the gap without."], "caution": "Some of these results are doubtful; see the notes after them.", "structure": {"cell": {"a": 7.935, "c": 22.338}, "sites": [["K", "9d", 0.5, 0, 0.5], ["Bi", "9e", 0.5, 0, 0], ["Ti", "3a", 0, 0, 0], ["S", "6c", 0, 0, 0.261], ["S", "18h", 0.1488, 0.8512, 0.0637]], "relaxed_in": "r²SCAN+rVV10", "before_relaxation": {"source": "a calculated one from the Alexandria database", "space_group": "R-3m", "cell": {"a": 8.019, "c": 22.702}, "sites": [["K", "9d", 0.5, 0, 0.5], ["Bi", "9e", 0.5, 0, 0], ["Ti", "3a", 0, 0, 0], ["S", "6c", 0, 0, 0.2618], ["S", "18h", 0.1483, 0.8517, 0.0626]]}}, "values": {"formation_energy_eV_per_atom": -1.04, "energy_above_hull_meV_per_atom": 24, "cohesive_energy_eV_per_atom": 3.7, "band_gap_eV": 1.41, "gap_is_direct": true, "least_direct_gap_eV": 1.41, "density_g_per_cm3": 4.29, "volume_Å3_per_atom": 27.07, "magnetic_order": "none", "formation_energy_with_spin_orbit_eV_per_atom": -0.97, "band_gap_with_spin_orbit_eV": 1.3, "least_direct_gap_with_spin_orbit_eV": 1.3, "dimensions_of_bonding": 3, "is_polar": false, "nearest_neighbours_Å": {"Ti–S": 2.49, "Bi–S": 2.8, "K–S": 3.11}, "neighbours": {"K": "6 S (2 at 3.11 and 4 at 3.17 Å)", "Bi": "6 S (2 at 2.80 and 4 at 2.81 Å) [BiS₆ octahedron, angles 77 to 103°]", "Ti": "6 S at 2.49 Å [TiS₆ octahedron]", "S1": "3 Bi at 2.80 Å and 3 K at 3.11 Å", "S2": "1 Ti at 2.49 Å, 2 Bi at 2.81 Å and 2 K at 3.17 Å"}, "shortest_distances_of_other_pairs_Å": {"K–K": 3.97, "Bi–Bi": 3.97, "Bi–Ti": 3.97}, "lowest_mixture_of_other_formulas": [{"formula": "KBiS2", "space_group": "R-3m", "share_of_atoms": 0.8, "formation_energy_eV_per_atom": -0.952, "structure_is_from": "the Materials Project"}, {"formula": "TiS2", "space_group": "P-3m1", "share_of_atoms": 0.2, "formation_energy_eV_per_atom": -1.515, "structure_is_from": "the Materials Project"}], "energy_above_that_mixture_meV_per_atom": 24}, "notes_on_the_results": {"notes": ["Through its 6 S, Bi shares edges with 4 Bi and 2 Ti. Through its 6 S, Ti shares edges with 6 Bi. That count leaves out K.", "The formation energy is relative to bcc K, rhombohedral Bi, ω-Ti (lower in r²SCAN+rVV10 than its usual form) and orthorhombic S₈.", "No moments survive from a start with parallel spins.", "The band gap is direct, at the zone-boundary point k = (0.5, 0, 0.5). The valence bands are as high at a point near k = (0.36, 0.14, 0.5), to within 0.01 eV. Here k is in the reciprocal axes of the conventional cell.", "Spin–orbit coupling narrows the gap in r²SCAN+rVV10 little, if at all. In our tests on such compounds of Pb, Bi or Po, that gap was typically 20 to 30% narrower than HSE06's, which may itself be too wide."], "on_the_method": {"known_error": "On compounds with a large volume per atom in our tests, it missed measured formation enthalpies by 0.06 eV per atom and volumes by 1.7% on average. Its competing phases and elements may have used any of our builds. Put on one zero, their energies agreed within 0.13 meV per atom in nine of ten, but about one magnetic run in fifty ended in another state."}}, "run_times": {"relaxation_and_ground_state": ["The learned potential PET-MAD, first guess at the structure, which DFT may not use (15 atoms): 12 s on 4 vCPUs (Intel Xeon).", "r²SCAN+rVV10 single point, 3 runs (15 atoms): from 6 s (16 k-points) to 10 s (25 k-points, spin-polarised) on 4 vCPUs, summing to 25 s.", "r²SCAN+rVV10 relaxation (15 atoms, 25 k-points, 5 steps): 9 s on 4 vCPUs (AMD EPYC).", "r²SCAN+rVV10 single point with band energies, 3 runs (15 atoms, 25 k-points): from 7 s (bands at 40 k-points) to 9 s (bands at 21 k-points) on 16 vCPUs (Intel Xeon), summing to 24 s.", "r²SCAN+rVV10 single point with band energies (15 atoms, 25 k-points, bands at 20 k-points): 10 s on 4 vCPUs (AMD EPYC).", "r²SCAN+rVV10+SOC single point with band energies, 2 runs (15 atoms, 16 k-points): 11 s (with a search for the band edges over many further k-points) and 13 s (bands at 10 k-points) on 16 vCPUs (Intel Xeon).", "Together these used 17 vCPU-minutes."]}}